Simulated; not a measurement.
{"formula": "Sc5Sb4Te", "space_group": "I4/m", "property": "optical response and colour of a metal", "method": {"name": "r²SCAN+rVV10", "program": "our DFT code", "known_error": "In our tests on 21 metals, its reflectance near 633 nm missed the measured one by 4 percentage points in the median, but by 19 to 28 in copper, TiN and AuAl₂, and in an earlier test by 38 in VN."}, "notes": ["The spectrum is that of independent particles, without local fields or spin–orbit coupling. The free electrons' damping isn't calculated, but taken as 0.1 eV. The transitions between bands are smeared by 0.1 eV, and their lifetimes, which would smooth peaks and dips, are left out.", "A reflectance is a flat surface's at normal incidence, and the colour is that of its mirror reflection in daylight. They and ε are means over polarisations. The film is free-standing and has that mean ε, and the sunlight is AM1.5G. The sphere is far smaller than the wavelength, and a value for a range is a mean over photon energy.", "The lowest plasmon is taken as the first energy at which ε₁ rises through zero with an ε₂ under 2, or under 5 if that zero is sharp. The strongest peak of energy loss can lie far higher. Over 8 eV ε₁ often grazes zero, so the plasmon can be many eV wide, and another zero could have counted. Its energy hasn't been tested against measurement."], "values": {"unscreened_plasma_energy_of_free_electrons_eV": 3.22, "polarisation_of_plasmon_and_onset": "none, as they are those of the mean ε", "lowest_plasmon_eV": 15.94, "interband_onset_eV": null, "reflectance_percent": {"450 nm": 42, "550 nm": 42, "633 nm": 41, "650 nm": 41}, "permittivity_at_633_nm": {"ε1": 9.6, "ε2": 13}, "interband_ε2": {"0.5 eV": 4.7, "0.75 eV": 7.7, "1 eV": 10, "1.25 eV": 11, "1.5 eV": 11, "2 eV": 13, "3 eV": 13, "5 eV": 7.1}, "colour_CIELAB": {"L*": 71, "a*": -1, "b*": 0, "C*": 1}, "sunlight_absorbed_by_an_opaque_piece_percent": 58, "daylight_through_a_10_nm_film_percent": 31, "width_of_hyperbolic_range_eV": 0.0, "absorption_of_a_small_sphere_in_water_um2_per_um3": {"400 to 700 nm": 12, "700 to 1350 nm": 5.6}, "mean_interband_ε2_from_800_to_2500_nm": 9.4}, "structure": {"cell": {"a": 9.265, "c": 5.855}, "sites": [["Sc", "2a", 0, 0, 0], ["Sc", "8h", 0.194, 0.3985, 0], ["Sb", "8h", 0.1018, 0.7014, 0], ["Te", "2b", 0, 0, 0.5]], "relaxed_in": "r²SCAN+rVV10", "starting_structure": "a guess, made by putting other elements into another crystal's structure, and relaxing or resizing it with learned potentials"}, "ground_state": {"method": "r²SCAN+rVV10", "program": "our DFT code", "energy_above_hull_meV_per_atom": 2, "magnetic_order": "none"}, "notes_on_the_results": {"notes": ["The free electrons' plasma energy is 3.22 eV (3.2 across c and 3.3 along c). The mean ε₁ first rises through zero at 0.72 eV, but with an ε₂ of 10 that is too damped to count as a plasmon. The lowest zero that is sharp, or has little loss, is the plasmon at 15.94 eV.", "Up to 8 eV, the mean ε₂ of the transitions between bands has local peaks of 14 at 2.3 eV and 6.9 at 7.2 eV. It is already over 1 at 0.3 eV, the lowest energy that is looked at, so no onset is given. A clear window, in which it stays under 1 just above the plasmon, is looked for only where the plasmon lies under 5 eV.", "Between 0.5 and 5 eV, a small sphere of it in water absorbs with its most prominent peak at 0.68 eV, where its cross-section for each volume is 7.0 μm² per μm³ and ε is −1.4 + 10i for the polarisation that absorbs most. By 5 eV that cross-section has risen further, to 61. The sphere's plasmon needs ε₁ near −3.5 and a small ε₂.", "From 5.72 eV to 5.97 eV, ε₁ is negative for one polarisation and positive for another, and that is the widest of several such stretches. But to count as hyperbolic it has to be larger in size than ε₂ in both, and no such range is 0.05 eV wide. Within that stretch it comes nearest at 5.92 eV, where ε is −0.22 + 7.3i across c and 0.24 + 8.0i along c.", "The remaining notes are on the crystal's structure and ground state.", "An estimate puts this formula's other structure higher. It rests on a stored DFT result in VASP's r²SCAN, shifted by a fit to the scale of our DFT code's r²SCAN+rVV10. Only the shift depends on a structure that a learned potential relaxed."]}, "run_times": {"this_property": ["Our DFT code, r²SCAN+rVV10 single point with independent-particle optics (10 atoms, 256 k-points, 95 empty bands): 76 min on 4 vCPUs (AMD EPYC)."]}}